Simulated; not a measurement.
{"formula": "Y3Mg3CuAuZn", "space_group": "P-6", "property": "orbital make-up of the electronic states", "method": {"name": "r²SCAN, with Löwdin's projections of the states", "program": "our DFT code", "known_error": "In our tests on 61 crystals, our DFT code and VASP agreed within 0.05 eV on a centre and 1 point on a share nine times in ten, but another choice of orbitals often changes a share by 10 to 60% of itself, and typically moves a centre by 0.1 eV, or by 0.3 for an early metal's d and 0.7 for a metal's p."}, "notes": ["Our DFT code projects the states on free atoms' orbitals, made orthogonal by Löwdin's method, and our own script averages over energy, so counts and shares are approximate.", "A shell's centre is the mean energy of the middle 80% of its filled states, over all its element's atoms, and its marks are the means around their 10% and 90% points. Its count includes its share of the bonds, so a formally empty shell has one too.", "In our tests against measurement (in arXiv:1505.05245 and arXiv:2007.11150), r²SCAN put the d states of Zn and Cd 1.6 to 3.2 eV too high.", "Energies are from the Fermi level, and states are counted down to −12 eV, or −17 for Y 4d and Zn 3d. A shell may have gaps between its marks, so its centre is a mean and needn't be a level. Weight in a distant band can pull a mark far out, and the centre too.", "Densities of states are of both spins, and are converged to about 5%, except beside narrow peaks and in dips. Those at the Fermi level are averaged over about 0.1 eV, so beside a steep edge they take in its tail.", "The rest of the states lies in shells that aren't named, such as most elements' outer s, or in no orbital, as between the atoms. Most metals' empty p shells aren't projected on, so their neighbours' counts and shares take in part of that weight.", "The d shell of Y is wide enough to take in part of the neighbours' states, so its weight in the filled states and at the Fermi level can be too high.", "These states are calculated without spin–orbit coupling, which would split Au 5d."], "values": {"filled_shells": {"Y 4d": {"electrons_per_atom": 2.4, "centre_eV": -1.64, "lower_mark_eV": -4.9, "upper_mark_eV": -0.2}, "Cu 3d": {"electrons_per_atom": 9.8, "centre_eV": -3.09, "lower_mark_eV": -3.3, "upper_mark_eV": -2.7}, "Au 5d": {"electrons_per_atom": 9.6, "centre_eV": -5.18, "lower_mark_eV": -5.4, "upper_mark_eV": -4.7}, "Zn 3d": {"electrons_per_atom": 9.9, "centre_eV": -7.17, "lower_mark_eV": -7.2, "upper_mark_eV": -7.1}}, "states_at_the_fermi_level_per_eV_per_atom": 0.82, "mean_states_per_eV_per_atom_in_ranges_from_the_fermi_level": {"−1.5 to 0 eV": 0.58, "−0.3 to 0 eV": 0.86, "0 to 0.3 eV": 0.69, "0 to 1.5 eV": 0.62}, "shares_at_the_fermi_level_percent": {"Y 4d": 60, "Cu 3d": 1, "Au 5d": 1, "the rest": 38}, "states_at_the_fermi_level_per_eV_per_atom_of_its_element": {"Y 4d": 1.48, "Cu 3d": 0.073, "Au 5d": 0.071, "Zn 3d": 0.014}}, "structure": {"cell": {"a": 7.555, "c": 4.048}, "sites": [["Y", "3j", 0.0039, 0.4121, 0], ["Mg", "3k", 0.2406, 0.2388, 0.5], ["Cu", "1a", 0, 0, 0], ["Au", "1d", "1/3", "2/3", 0.5], ["Zn", "1f", "2/3", "1/3", 0.5]], "relaxed_in": "r²SCAN", "starting_structure": "a calculated one from the Open Quantum Materials Database"}, "ground_state": {"method": "r²SCAN", "program": "our DFT code", "energy_above_hull_meV_per_atom": 2, "magnetic_order": "none"}, "notes_on_the_results": {"notes": ["Within 1.5 eV of the Fermi level the density of states, per eV and atom and averaged over about 0.1 eV, is highest (1.15) at +1.45 eV. Within 1.5 eV of the Fermi level it is lowest (0.24) at −1.45 eV."]}, "run_times": {"this_property": ["Our DFT code, r²SCAN single point with density of states (9 atoms, 324 k-points, 1,600-point k-mesh for the density of states): 25 s on 16 vCPUs (AMD EPYC)."]}}